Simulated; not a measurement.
{"material": "Fm-3m TiC(100) on I4/mmm In(110)", "family": "joints between two conductors", "design": {"substrate": "In", "film": "TiC", "fit": 1}, "method": "One abrupt interface between two stoichiometric slabs in vacuum, at 0 K, with the film strained to the substrate. Indices are on the axes of each space group's standard setting. Each crystal was relaxed beforehand in r²SCAN+rVV10 in VASP. The learned potential PET-MAD ranked its faces and endings, and with D3 chose the arrangement, and but for magnetic metals and some other magnets set the film's thinning and inner displacements and each slab's far face, which DFT holds as they are. r²SCAN+rVV10 in our DFT code (PAW, 480 eV, dipole correction) relaxed up to 6 Å on each side of the interface, and the same atoms of each slab alone, for up to three pairs of endings. The values are those of the pair with the highest work of separation less the cost of its two cuts, which is the potential's less what the bare slabs gain in DFT.", "check_against_measurements": {"summary": "The works were compared with published values for 30 pairs. The 6 pairs of solid elements, whose values rest on estimated surface energies, were 0.27 J/m² off (root mean square), but the 24 of a metal on a carbide, nitride or boride, mostly measured as liquid drops and then raised by 28% (the median by which the solid metals' calculated surface energies exceed their liquids' measured surface tensions), were 1.3 J/m² too high on average, and their differences hardly beat predicting none (1.15 against 1.26 J/m²). The work functions of 41 faces, nearly all of elements, were 0.31 eV off, and 0.11 eV too low on average. Works between other compounds, and the distance, are unchecked. About a fifth of the library was added after this comparison: most of its magnets, ordered alloys and semimetals, every crystal of over 24 atoms, and those with Pr, Nd or a noble gas.", "properties": {"work of separation": {"bar": "missed, with an error in a change of 1.18 J/m², against a bar of 0.45 and 1.44 for predicting no change", "least_change_taken_as_resolved": "1.45 J/m²"}, "contact potential": {"bar": "missed, with an error in a change of 0.41 eV, against a bar of 0.30 and 0.82 for predicting no change", "least_change_taken_as_resolved": "0.45 eV"}}}, "warnings": ["Nothing tests how far the two crystals would react in time, or whether this interface could be grown. Other faces, endings or oxygen contents can give very different values."], "caution": "Some of these results are doubtful; see the notes after them.", "substrate": {"formula": "In", "space_group": "I4/mmm", "face": "(110)", "cells_in_the_ending": 1, "outer_planes_before_relaxing": "In, In at 2.3 Å", "bare_work_function_eV": 4.08}, "film": {"formula": "TiC", "space_group": "Fm-3m", "face": "(100)", "cells_in_the_ending": 1, "outer_planes_before_relaxing": "TiC, TiC at 2.2 Å", "on_the_relaxed_bare_face": "each element's outermost atom lies at a depth of 0.0 Å for C and 0.1 Å for Ti", "note": "The lattice lengths are the unstrained crystal's, and the bare levels the strained film's.", "bare_work_function_eV": 4.53}, "fit": "5 cells of TiC(100) on 4 of In(110), with [031] along [1-11], in 44.2 Å² and 80 atoms; the film is strained by −2.4% and −3.3% in the plane and +1.5% along its normal", "values": {"work_of_separation_J_per_m2": 1.24, "shortest_distance_across_A": 2.35, "contact_potential_eV": 0.46}, "standard_errors": {}, "definitions": {"work_of_separation_J_per_m2": "The energy to part the interface into two relaxed slabs, with the film still strained.", "shortest_distance_across_A": "The shortest distance between an atom of the substrate and one of the film.", "contact_potential_eV": "The film's work function less the substrate's, on the bare faces that join."}, "search": ["the learned potential PET-MAD, with D3's dispersion, relaxed 32 placings, and has a work of separation of 1.51 J/m² for this one", "TiC ends, before relaxing and in one cell of its face, in TiC, TiC at 2.2 Å"], "other_endings": [], "bonding": "shortest distance across 2.35 Å (C–In, the film's atom first); contacts within 1.17 times their covalent radii and 0.7 Å of both atoms' shortest: C–In 9.1 per nm² at 2.35 Å, Ti–In 4.5 per nm² at 3.05 Å", "structure": {"cell_A": [[6.645, 0.0, 0.0], [-0.062, 6.645, 0.0], [0.0, 0.0, 35.84]], "symbols": "In In In In In In In In In In In In In In In In In In In In Ti C Ti C Ti C Ti C Ti C Ti C Ti C Ti C Ti C Ti C Ti C Ti C Ti C Ti C Ti C Ti C Ti C Ti C Ti C Ti C Ti C Ti C Ti C Ti C Ti C Ti C Ti C Ti C Ti C Ti C", "substrate_atoms": 20, "positions_from_the_learned_potential_A": [[-0.06, 6.64, 6.57], [1.65, 1.66, 8.9], [0.0, 0.0, 11.24], [1.65, 1.66, 13.31], [6.19, 6.01, 15.94], [-0.03, 3.32, 6.57], [1.62, 4.98, 8.9], [-0.03, 3.32, 11.24], [1.62, 4.99, 13.76], [0.63, 2.9, 15.94], [3.26, 6.64, 6.57], [4.97, 1.66, 8.9], [3.32, 0.0, 11.24], [4.98, 1.66, 14.04], [2.69, 0.43, 15.94], [3.29, 3.32, 6.57], [4.94, 4.98, 8.9], [3.29, 3.32, 11.24], [4.95, 4.99, 13.32], [3.71, 3.98, 15.94], [2.34, 0.34, 29.16], [2.98, 2.33, 29.27], [2.98, 2.33, 27.04], [2.34, 0.34, 27.06], [2.33, 0.34, 24.87], [2.98, 2.33, 24.88], [2.98, 2.33, 22.7], [2.34, 0.34, 22.68], [2.34, 0.34, 20.53], [2.98, 2.33, 20.48], [2.99, 2.32, 18.41], [2.34, 0.34, 18.25], [3.63, 4.32, 29.16], [4.27, 6.32, 29.27], [4.27, 6.32, 27.04], [3.63, 4.32, 27.06], [3.63, 4.32, 24.87], [4.27, 6.32, 24.88], [4.27, 6.32, 22.7], [3.63, 4.32, 22.68], [3.63, 4.32, 20.54], [4.27, 6.31, 20.48], [4.28, 6.33, 18.4], [3.63, 4.32, 18.25], [6.27, 5.65, 29.16], [0.34, 1.0, 29.27], [0.34, 1.0, 27.04], [6.27, 5.65, 27.06], [6.27, 5.65, 24.87], [0.34, 1.0, 24.88], [0.34, 1.0, 22.7], [6.27, 5.65, 22.68], [6.27, 5.66, 20.53], [0.34, 1.0, 20.48], [0.32, 1.01, 18.41], [6.27, 5.66, 18.25], [0.98, 2.99, 29.16], [1.63, 4.99, 29.27], [1.63, 4.99, 27.04], [0.98, 2.99, 27.06], [0.98, 3.0, 24.87], [1.63, 4.99, 24.88], [1.63, 4.99, 22.7], [0.98, 3.0, 22.68], [0.98, 3.0, 20.53], [1.63, 4.99, 20.46], [1.63, 4.99, 18.38], [0.97, 3.0, 18.25], [4.98, 1.67, 29.16], [5.63, 3.66, 29.27], [5.63, 3.66, 27.04], [4.98, 1.66, 27.06], [4.98, 1.67, 24.87], [5.63, 3.66, 24.88], [5.63, 3.66, 22.7], [4.98, 1.67, 22.68], [4.98, 1.67, 20.53], [5.63, 3.66, 20.48], [5.62, 3.65, 18.4], [4.98, 1.67, 18.32]], "relaxed_positions_A": [[-0.06, 6.64, 6.57], [1.65, 1.66, 8.9], [0.0, 0.0, 11.24], [1.65, 1.66, 13.33], [6.16, 6.01, 16.01], [-0.03, 3.32, 6.57], [1.62, 4.98, 8.9], [-0.03, 3.32, 11.24], [1.62, 4.99, 13.81], [0.63, 2.88, 16.01], [3.26, 6.64, 6.57], [4.97, 1.66, 8.9], [3.32, 0.0, 11.24], [4.98, 1.66, 14.05], [2.69, 0.45, 16.01], [3.29, 3.32, 6.57], [4.94, 4.98, 8.9], [3.29, 3.32, 11.24], [4.94, 4.99, 13.34], [3.74, 3.97, 16.01], [2.33, 0.34, 29.24], [2.98, 2.33, 29.35], [2.98, 2.33, 27.11], [2.33, 0.34, 27.14], [2.33, 0.34, 24.94], [2.98, 2.33, 24.96], [2.98, 2.33, 22.77], [2.34, 0.34, 22.75], [2.33, 0.34, 20.61], [2.98, 2.33, 20.55], [2.99, 2.33, 18.47], [2.34, 0.34, 18.34], [3.63, 4.32, 29.24], [4.27, 6.32, 29.35], [4.27, 6.32, 27.11], [3.63, 4.32, 27.14], [3.63, 4.33, 24.94], [4.27, 6.32, 24.96], [4.27, 6.32, 22.77], [3.63, 4.32, 22.75], [3.63, 4.33, 20.61], [4.27, 6.32, 20.55], [4.28, 6.33, 18.46], [3.63, 4.32, 18.34], [6.27, 5.65, 29.24], [0.34, 1.0, 29.35], [0.34, 1.0, 27.11], [6.27, 5.65, 27.14], [6.27, 5.65, 24.94], [0.34, 1.0, 24.96], [0.33, 1.0, 22.77], [6.27, 5.65, 22.75], [6.27, 5.65, 20.61], [0.34, 1.0, 20.55], [0.32, 1.01, 18.47], [6.27, 5.66, 18.34], [0.98, 3.0, 29.24], [1.63, 4.99, 29.35], [1.63, 4.99, 27.11], [0.98, 3.0, 27.14], [0.98, 3.0, 24.94], [1.63, 4.99, 24.96], [1.63, 4.99, 22.77], [0.98, 3.0, 22.75], [0.98, 3.0, 20.61], [1.63, 4.99, 20.54], [1.63, 4.99, 18.46], [0.98, 3.0, 18.34], [4.98, 1.67, 29.24], [5.63, 3.66, 29.35], [5.63, 3.66, 27.11], [4.98, 1.67, 27.14], [4.98, 1.67, 24.94], [5.63, 3.66, 24.96], [5.63, 3.66, 22.77], [4.98, 1.67, 22.76], [4.98, 1.67, 20.61], [5.63, 3.66, 20.55], [5.62, 3.65, 18.46], [4.98, 1.67, 18.38]], "largest_force_eV_per_A": 0.03}, "notes_on_the_results": {"warnings": ["The calculated cell of In differs in shape from its measured one by over 5%, so the fit and the strains may not be the real crystal's."]}, "run_times": ["structure search with the learned potential PET-MAD and D3 (80 atoms): 84 s on 16 vCPUs (Intel Xeon).", "r²SCAN+rVV10 relaxation of a slab in our DFT code, 3 runs (20 to 80 atoms): 30 to 667 s each on 16 vCPUs (AMD EPYC, Intel Xeon).", "r²SCAN+rVV10 single point of a slab in our DFT code, 3 runs (20 to 80 atoms): 14 to 152 s each on 16 vCPUs (AMD EPYC, Intel Xeon)."]}